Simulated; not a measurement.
{"formula": "Rb2AgBiCl6", "space_group": "I4/m", "property": "orbital make-up of the electronic states", "method": {"name": "r²SCAN+rVV10, with Löwdin's projections of the states", "program": "our DFT code", "known_error": "In our tests on 61 crystals, our DFT code and VASP agreed within 0.05 eV on a centre and 1 point on a share nine times in ten, but another choice of orbitals often changes a share by 10 to 60% of itself, and typically moves a centre by 0.1 eV, or by 0.3 for an early metal's d and 0.7 for a metal's p."}, "notes": ["Our DFT code projects the states on free atoms' orbitals, made orthogonal by Löwdin's method, and our own script averages over energy, so counts and shares are approximate.", "A shell's centre is the mean energy of the middle 80% of its filled states, over all its element's atoms, and its marks are the means around their 10% and 90% points. Its count includes its share of the bonds, so a formally empty shell has one too.", "Energies are from the valence-band top, and states are counted down to −12 eV, or −17 for Rb 4p, Bi 6s, Bi 6p and Cl 3p. A shell may have gaps between its marks, so its centre is a mean and needn't be a level. Weight in a distant band can pull a mark far out, and the centre too.", "The shares of the highest filled and the lowest empty state are means over any states that are degenerate with them. Those within 0.3 eV can differ, since a flatter band nearby can outweigh that state.", "The rest of the states lies in shells that aren't named, such as most elements' outer s, or in no orbital, as between the atoms. Most metals' empty p shells aren't projected on, so their neighbours' counts and shares take in part of that weight.", "These states are calculated without spin–orbit coupling, which would split Bi 6p and Rb 4p.", "The remaining notes are on the crystal's structure and ground state.", "r²SCAN+rVV10 puts Cu's and Ag's filled d levels too high, so such a compound's gap is typically 1 to 2 eV too narrow, and can close.", "With spin–orbit coupling a gap in r²SCAN+rVV10 is usually too narrow, so it needn't be nearer the real one than the gap without."], "structure": {"cell": {"a": 7.328, "c": 10.938}, "sites": [["Rb", "4d", 0, 0.5, 0.25], ["Ag", "2a", 0, 0, 0], ["Bi", "2b", 0, 0, 0.5], ["Cl", "4e", 0, 0, 0.252], ["Cl", "8h", 0.1827, 0.3126, 0]], "relaxed_in": "r²SCAN+rVV10", "starting_structure": "a calculated one from the Open Quantum Materials Database"}, "values": {"filled_shells": {"Rb 4p": {"electrons_per_atom": 6.0, "centre_eV": -10.21, "lower_mark_eV": -10.3, "upper_mark_eV": -10.1}, "Ag 4d": {"electrons_per_atom": 9.9, "centre_eV": -2.27, "lower_mark_eV": -3.9, "upper_mark_eV": -0.9}, "Bi 6s": {"electrons_per_atom": 2.0, "centre_eV": -9.88, "lower_mark_eV": -14.0, "upper_mark_eV": -2.1}, "Bi 6p": {"electrons_per_atom": 1.9, "centre_eV": null, "lower_mark_eV": null, "upper_mark_eV": -2.2}, "Cl 3p": {"electrons_per_atom": 5.6, "centre_eV": -2.85, "lower_mark_eV": -4.5, "upper_mark_eV": -1.7}}, "shares_within_0.3_eV_of_the_valence_band_top_percent": {"Cl 3p": 54, "Ag 4d": 36, "Bi 6s": 7, "Bi 6p": 1, "the rest": 2}, "shares_within_0.3_eV_of_the_conduction_band_bottom_percent": {"Bi 6p": 52, "Cl 3p": 13, "the rest": 34}, "shares_of_the_highest_filled_state_percent": {"Cl 3p": 55, "Ag 4d": 37, "Bi 6s": 7, "the rest": 1}, "shares_of_the_lowest_empty_state_percent": {"Bi 6p": 51, "Cl 3p": 10, "the rest": 38}}, "ground_state": {"method": "r²SCAN+rVV10", "program": "our DFT code", "energy_above_hull_meV_per_atom": 12, "magnetic_order": "none"}, "notes_on_the_results": {"notes": ["Part of Bi 6p lies far down, among the s bands, which pull its lower mark down to −15.2 eV, and can pull its centre too, which comes out at −5.85 eV, so neither is given as a value.", "The highest energy at which Rb 4p holds most of the states is −10.09 eV, and the next band begins 4.85 eV above that.", "The remaining notes are on the crystal's structure and ground state.", "The crystal's relaxation began in space group P-1 with 10 atoms in the primitive cell, and ended within 0.03 Å of the higher symmetry of space group I4/m."]}, "run_times": {"this_property": ["Our DFT code, r²SCAN+rVV10 single point with density of states (10 atoms, 80 k-points, 810-point k-mesh for the density of states): 68 s on 16 vCPUs (Intel Xeon)."]}}